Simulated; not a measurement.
{"formula": "Na3Pa2NpSe6", "space_group": "C2/m", "property": "plasma frequency and Fermi velocity", "method": {"name": "r²SCAN+rVV10", "program": "The DFT code and BoltzTraP2 26.3.1", "known_error": "In our tests on 28 metals, its plasma frequencies missed the measured ones by 13% in the median and were mostly too high, most of all in the magnets Fe and FeSn, at 1.7 and 2.6 times the measured."}, "notes": ["BoltzTraP2 interpolated the bands from 557 irreducible k-points. The sums over the Fermi surface are at 300 K, without spin–orbit coupling. The plasma frequency is Drude's, unscreened. All electrons are taken to have one mean free path λ, which isn't calculated. Correlations that make electrons heavier are left out.", "In reality an actinide's 5f bands are much changed by spin–orbit coupling and by correlation, which are left out, so these figures are only a rough guide wherever those bands reach the Fermi level.", "These are the figures of the magnetic order that is given, and can change much with that order.", "The remaining notes are on the crystal's structure and ground state.", "Few compounds of Pa have been made, so a missing competing phase is likelier than usual.", "A partly filled 5f shell has several states in r²SCAN, and a calculation can end in one that is up to 0.1 eV per atom above the lowest, with another gap and another ranking of the magnetic orders.", "The ground state's moments on protactinium and neptunium are the spins alone, without the orbital moments that spin–orbit coupling brings. The real moments on protactinium and neptunium, and their order, may be quite different, or they may vanish.", "r²SCAN puts the filled 5f levels of protactinium and neptunium too high and the empty ones too low, which can close a gap, and then makes its magnetic order unreliable.", "r²SCAN+rVV10 can give a metal moments that are too large, or that the real one lacks, and can choose the wrong order."], "caution": "The crystal's structure or ground state is in some doubt; see the notes after the results.", "structure": {"cell": {"a": 18.498, "b": 4.089, "c": 8.517, "beta": 106.33}, "sites": [["Na", "2a", 0, 0, 0], ["Na", "4i", 0.3351, 0, 0.6564], ["Pa", "4i", 0.3242, 0, 0.1438], ["Np", "2c", 0, 0, 0.5], ["Se", "4i", 0.1654, 0, 0.6019], ["Se", "4i", 0.1628, 0, 0.0923], ["Se", "4i", 0.4911, 0, 0.2498]], "relaxed_in": "r²SCAN+rVV10", "starting_structure": "a calculated one from the Alexandria database"}, "values": {"plasma_frequency_eV": 0.67, "rms_fermi_velocity_1e5_m_per_s": 1.1, "resistivity_times_mean_free_path_1e-16_ohm_m2": 140, "lowest_plasma_frequency_eV": 0.36, "highest_plasma_frequency_eV": 0.91, "resistivity_times_mean_free_path_along_best_axis_1e-16_ohm_m2": 79.5, "resistivity_times_mean_free_path_along_worst_axis_1e-16_ohm_m2": 377, "spin_polarisation_of_current_percent": 100}, "ground_state": {"method": "r²SCAN+rVV10", "program": "dft", "energy_above_hull_meV_per_atom": 20, "magnetic_order": "ferromagnetic", "kind_of_order_is_decided_in_this_method": false}, "notes_on_the_results": {"notes": ["The plasma frequency is 0.91 eV along b, 0.63 at 2° from c and 0.36 at 2° from the normal to the bc plane, with a root mean square of 0.67.", "The resistivity times λ is 79.5 × 10⁻¹⁶ Ω m² along b, 162 along c and 377 normal to the bc plane, with a harmonic mean of 140.", "The mean plasma frequency is 0.67 eV for the majority spin and 0.02 eV for the minority spin, which add in squares. In these sums the two spins have 0.37 and 0.00 states per eV and atom. With one relaxation time, the current's spin polarisation is 100%, in favour of the majority spin.", "The remaining notes are on the crystal's structure and ground state.", "The magnetic order is undecided, since the lowest states are too close to rank with confidence."]}, "run_times": {"this_property": ["r²SCAN+rVV10 single point with band energies, 5 runs (12 atoms, 288 k-points, spin-polarised): from 3.3 min (bands at 205 k-points) to 6.3 min (bands at 320 k-points) on 16 vCPUs (Intel Xeon), summing to 25 min.", "BoltzTraP2, band interpolation and Boltzmann transport, 3 runs (12 atoms, 9 bands): from 4 s (85 irreducible k-points) to 5 s (557 irreducible k-points) on 4 vCPUs (AMD EPYC), summing to 13 s.", "Together these used 6.8 vCPU-hours."]}}